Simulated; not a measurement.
{"formula": "Sr2RhAuAl4", "space_group": "Amm2", "property": "Bader charges", "method": {"name": "r²SCAN, with Bader's analysis of the density", "program": "our DFT code", "known_error": "In our tests on over 100 crystals, our DFT code's and VASP's mean charges of an element differed by 0.01 e in the median, and by about 0.3 e at most, in perchlorates, where our DFT code's match a calculation with all the electrons."}, "notes": ["Sites are numbered by element in the order of the structure's list, and are given only where an element's atoms differ by 0.05 e or more.", "A Bader charge is not an oxidation state: in a salt it's usually smaller, and in an alloy it also counts how the atoms share the space.", "Our own script averages the atoms' charges, and gives any maximum of the density on a bond between two like atoms of a non-metal or metalloid to those atoms.", "Electrons between the atoms, as in an electride, count as an atom's unless the density has a maximum there.", "The values leave out spin–orbit coupling."], "structure": {"cell": {"a": 7.442, "b": 4.234, "c": 11.505}, "sites": [["Sr", "2a", 0, 0, 0], ["Sr", "2b", 0.5, 0, 0.0946], ["Rh", "2a", 0, 0, 0.2652], ["Au", "2b", 0.5, 0, 0.8206], ["Al", "4c", 0.1801, 0, 0.7269], ["Al", "4c", 0.3015, 0, 0.3654]], "relaxed_in": "r²SCAN", "starting_structure": "a calculated one from the Open Quantum Materials Database"}, "values": {"mean_charges_e": {"Sr": 1.35, "Rh": -3.61, "Au": -3.18, "Al": 1.02}, "charges_of_unlike_sites_e": {"Al1": 1.07, "Al2": 0.97}, "mean_basin_volumes_Å3": {"Sr": 20.6, "Rh": 36.8, "Au": 37.5, "Al": 16.5}}, "ground_state": {"method": "r²SCAN", "program": "our DFT code", "energy_above_hull_meV_per_atom": 30, "magnetic_order": "none"}, "run_times": {"this_property": ["Our DFT code, r²SCAN single point with Bader charges (8 atoms, 540 k-points): 30 s on 4 vCPUs (AMD EPYC)."]}}